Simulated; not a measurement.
{"title": "Surface group's replacement, on hydroxylated bixbyite In₂O₃(111), with 3.4 bridging OH per nm²: tBuOH replaces a surface OH with OtBu, releasing H₂O", "sort": "surface group's replacement", "process": "Steps of this sort occur in a surface's treatment before or during atomic layer deposition. These molecules and this surface are one of many combinations that were calculated for comparison, and need not be a working process.", "equation": "OH* + tBuOH → OtBu* + H₂O", "notation": "A star marks what is bound to the surface.", "surface": "hydroxylated bixbyite In₂O₃(111), with 3.4 bridging OH per nm²", "molecules": ["tBuOH, tert-butanol", "H₂O, water"], "series": [{"series": "on several surfaces: tBuOH replaces a surface OH with OtBu, releasing H₂O", "what_changes": "the surface", "here": "hydroxylated bixbyite In₂O₃(111), with 3.4 bridging OH per nm²"}, {"series": "on hydroxylated bixbyite In₂O₃(111), with 3.4 bridging OH per nm²: HY replaces a surface OH with Y, releasing H₂O", "what_changes": "the molecule HY", "here": "tBuOH"}], "method": {"slab": "The slab was cut from the bulk crystal, with 3 trilayers, of which the lowest is held. Water was split on it, at places that were sought with the learned potential PET-MAD and ranked in r²SCAN+rVV10. Its back has the same ending, which is held too. The cell has r²SCAN+rVV10's own lattice constants. For this record DFT relaxed all but the 49 held atoms of the slab's 138 (In₄₈H₁₂O₇₈), in a periodic cell of 14.32 by 14.32 Å at 120° (1.78 nm²) that is 27.5 Å high.", "dft": "Plane-wave PAW DFT in our DFT code, with a cutoff of 540 eV (around which the plane waves fade out), the Γ point alone, Gaussian smearing of 0.01 eV and a dipole correction. Each gas is one molecule in a box, at the same cutoff. Structures were converged on r²SCAN+rVV10's own forces, to 0.03 eV/Å unless a doubt says otherwise, by our optimiser, in which a learned potential only chooses the next point. Each energy is then a single point with a search for lower electronic states, magnetic ones included. The values in HSE06-D3(BJ), rev-vdW-DF2, RPBE and ωB97M-V are such single points on r²SCAN+rVV10's structures, and not those methods' own minima or saddles. RPBE has no dispersion term, so can put a state that dispersion binds, as it does a large adsorbed molecule, far too high.", "search": "Paths were searched with the potential PET-MAD (PET-MAD-S 1.6, learned from r²SCAN without spin), with D3(BJ) added. From 4 choices of reacting atoms it relaxed 224 poses with the bonds half made, tried to climb from 33 of them to saddles, and drove the bonds from 20 other starts, and found 8 paths, repeats included. The choices were of these sorts: in place of an OH bonded to two In, with the molecule's hydrogen going straight to the OH; in place of an OH bonded to two In, with the molecule's proton passed on by an OH bonded to three In. A second learned potential made 157 further searches for saddles and relaxed 200 poses of the adsorbed gas. The path that is given began as the second potential's proposal. 3 of the lowest paths were then tried in DFT. The record gives one that runs downhill from the gas if there is one, and otherwise the lowest, preferring those without side reactions. Each saddle has a negative curvature in DFT, and was followed down on both sides. A lower path, or another reaction altogether, may exist. Any barrier between the gas and the path's start wasn't searched for in DFT.", "zero_point_terms": "They are harmonic, from the vibrations of 17 atoms at and around the reacting bonds, with all the others held. Each is for r²SCAN+rVV10's own states, and needn't suit a method whose value is between others. None is given for a value whose free molecule isn't wholly among those atoms.", "warnings": "The optimiser's points go through the program's interface for dynamics, which can warn of a trajectory's energy whenever the search jumps to an unrelated structure. A real change of electronic state at a given structure shows against its single point, and is then listed as a doubt."}, "known_errors": ["This sort of step hasn't been checked against measurements. Where 17 of our saddles' energies from the gas were set against experiments, mostly for small molecules on silicon and metals, r²SCAN+rVV10 was off by 0.38 eV on average (70% of their mean size), and too low in 16. On the same structures the error was 0.30 eV (55%) in rev-vdW-DF2, 0.28 eV (51%) in RPBE.", "In 97 random steps of this kind, searched with one potential, a second search with twice the tries found a path more than 0.1 eV lower, or one with no barrier, in 16, where barriers averaged 0.9 eV. Three slower ones hadn't ended, and neither search can find a mechanism that wasn't among its routes.", "On our structures, mostly of non-metals, VASP's single points repeated 133 of r²SCAN+rVV10's barriers to 0.008 eV on average (1% of their mean size), and 159 reaction energies to 0.012 eV (1%). A finer k-mesh moved such values by under 0.01 eV on average (under 1%), and by 0.17 eV at most.", "Energies are electronic ones, extrapolated to no smearing, with no zero-point, thermal or entropy terms and no spin–orbit coupling. They hold for this slab and coverage, and the slab's size wasn't varied for this case."], "doubts": ["Some of these results are doubtful; see the notes after them."], "reacting_bonds": {"site_and_mechanism": "in place of an OH bonded to two In, with the molecule's hydrogen going straight to the OH", "bonds_to_form": ["H153–O130", "In115–O143"], "bonds_to_break": ["O143–H153"], "bonds_free_to_break_or_stay": ["In109–O130", "In115–O130"]}, "outcome": "One saddle was found on the path. The path's largest rise is from the adsorbed complex to the products apart.", "values": [{"quantity": "barrier", "definition": "The energy of the saddle less that of the adsorbed complex. The path itself starts 0.30 eV above the latter, and no barrier between those two was calculated.", "eV": {"r²SCAN+rVV10": 0.3, "HSE06-D3(BJ)": 0.28, "rev-vdW-DF2": 0.34, "RPBE": 0.4, "ωB97M-V": 0.37}, "agreement": "The slab's 4 methods with dispersion span 0.09 eV, or 30% of r²SCAN+rVV10's value.", "zero_point_term_to_add_eV": {"r²SCAN+rVV10": -0.09}}, {"quantity": "saddle's energy from the gas", "definition": "The energy of the saddle less that of the reactants apart. It's negative where the saddle lies below the gas's level.", "eV": {"r²SCAN+rVV10": -1.05, "HSE06-D3(BJ)": -1.06, "rev-vdW-DF2": -0.79, "RPBE": 0.22, "ωB97M-V": -0.96}, "agreement": "The slab's 4 methods with dispersion agree on the sign, and span 0.27 eV, or 26% of r²SCAN+rVV10's value. RPBE, without dispersion, has the opposite sign to r²SCAN+rVV10."}, {"quantity": "reverse barrier", "definition": "The energy of the saddle less that of the path's end.", "eV": {"r²SCAN+rVV10": 0.0, "HSE06-D3(BJ)": 0.0, "rev-vdW-DF2": 0.0, "RPBE": 0.0, "ωB97M-V": 0.01}, "agreement": "The slab's 4 methods with dispersion span 0.01 eV.", "zero_point_term_to_add_eV": {"r²SCAN+rVV10": -0.03}}, {"quantity": "largest rise", "definition": "Each method's own largest rise from one state to a later one, between the reactants and the products, among the states that it calculated. In r²SCAN+rVV10 it's from the adsorbed complex to the products apart.", "eV": {"r²SCAN+rVV10": 1.02, "HSE06-D3(BJ)": 0.94, "rev-vdW-DF2": 0.85, "RPBE": 0.47, "ωB97M-V": 0.95}, "agreement": "The slab's 4 methods with dispersion span 0.17 eV, or 17% of r²SCAN+rVV10's value.", "zero_point_term_to_add_eV": {"r²SCAN+rVV10": -0.1}}, {"quantity": "adsorption energy", "definition": "The energy of the adsorbed complex less that of the reactants apart. It's negative where the gas binds, before it reacts. Only places near the reacting sites were searched.", "eV": {"r²SCAN+rVV10": -1.36, "HSE06-D3(BJ)": -1.34, "rev-vdW-DF2": -1.14, "RPBE": -0.18, "ωB97M-V": -1.33}, "agreement": "The slab's 4 methods with dispersion agree on the sign, and span 0.22 eV, or 16% of r²SCAN+rVV10's value. RPBE, without dispersion, has the same sign as r²SCAN+rVV10."}, {"quantity": "reaction energy", "definition": "The energy of the products apart less that of the reactants apart. It's negative where the step releases energy. The surface after was relaxed from this path's end, and may not be in its lowest form.", "eV": {"r²SCAN+rVV10": -0.34, "HSE06-D3(BJ)": -0.4, "rev-vdW-DF2": -0.28, "RPBE": 0.29, "ωB97M-V": -0.37}, "agreement": "The slab's 4 methods with dispersion agree on the sign, and span 0.12 eV, or 35% of r²SCAN+rVV10's value. RPBE, without dispersion, has the opposite sign to r²SCAN+rVV10."}, {"quantity": "reaction energy before anything leaves", "definition": "The energy of the path's end less that of the reactants apart.", "eV": {"r²SCAN+rVV10": -1.05, "HSE06-D3(BJ)": -1.06, "rev-vdW-DF2": -0.79, "RPBE": 0.22, "ωB97M-V": -0.96}, "agreement": "The slab's 4 methods with dispersion agree on the sign, and span 0.27 eV, or 26% of r²SCAN+rVV10's value. RPBE, without dispersion, has the opposite sign to r²SCAN+rVV10."}, {"quantity": "desorption energy of what leaves", "definition": "The energy of the products apart less that of the path's end. It includes the surface's relaxation afterwards, and no barrier to it was searched for.", "eV": {"r²SCAN+rVV10": 0.71, "HSE06-D3(BJ)": 0.66, "rev-vdW-DF2": 0.51, "RPBE": 0.07, "ωB97M-V": 0.59}, "agreement": "The slab's 4 methods with dispersion agree on the sign, and span 0.20 eV, or 28% of r²SCAN+rVV10's value. RPBE, without dispersion, has the same sign as r²SCAN+rVV10.", "zero_point_term_to_add_eV": {"r²SCAN+rVV10": -0.04}}], "rate_constants": {"about": "log₁₀ of rates in s⁻¹ over one saddle at one site, by harmonic transition-state theory. Each takes its method's energies, and r²SCAN+rVV10's quantum vibrations of the atoms that the zero-point terms cover, with those under 50 cm⁻¹ raised to that. The spread is that of the methods with dispersion. It isn't the whole error, since tunnelling, other paths, anharmonic motion and the other atoms' entropy are left out. None is given where a barrier is too low for the theory, or from a molecule that the method binds by under 3kT. They haven't been checked against measurements, and aren't rates of growth or etching.", "tables": [{"of": "From the adsorbed complex over the saddle. The molecule can desorb instead, so this doesn't rank gases by how readily they react. The products lie above this saddle, so the whole step can be far slower.", "rates": [{"celsius": 100, "log10_per_second": {"r²SCAN+rVV10": 9.6, "HSE06-D3(BJ)": 10.0, "rev-vdW-DF2": 9.1, "RPBE": 8.3, "ωB97M-V": 8.8}, "spread_in_decades": 1.2}, {"celsius": 200, "log10_per_second": {"r²SCAN+rVV10": 10.3, "HSE06-D3(BJ)": 10.5, "rev-vdW-DF2": 9.9, "RPBE": 9.2, "ωB97M-V": 9.6}, "spread_in_decades": 0.9}, {"celsius": 300, "log10_per_second": {"r²SCAN+rVV10": 10.7, "HSE06-D3(BJ)": 10.9, "rev-vdW-DF2": 10.4, "RPBE": 9.9, "ωB97M-V": 10.1}, "spread_in_decades": 0.8}, {"celsius": 400, "log10_per_second": {"r²SCAN+rVV10": 11.0, "HSE06-D3(BJ)": 11.2, "rev-vdW-DF2": 10.7, "RPBE": null, "ωB97M-V": 10.5}, "spread_in_decades": 0.7}]}]}, "notes": ["A separate search over sites and conformers found no product of this equation alone that lies more than 0.05 eV below this path's."], "states": {"about": "All of these are r²SCAN+rVV10's, unless a key names another method. An atom's number is its place in the cell, and a bonded neighbour is any atom within about 1.3 times the sum of the covalent radii, which at a saddle can be a mere contact. Energies count from the surface before the step, with any arriving gas far away. An imaginary wavenumber is from DFT's curvature along a direction that the optimiser's model gave, so its size is a lower limit. Stiff vibrations are the harmonic ones above 1300 cm⁻¹, of the atoms around the reacting bonds alone. A slab's gap and edges are those of the whole thin slab at its k-points, surface states and underside included, so they aren't the material's own. Where a molecule has no bound empty level, its LUMO is a state of its box. The dipole is the whole cell's, and is positive where its positive end is on top.", "in_order": [{"state": "the surface before the step", "is": "a minimum", "lengths_Å": {"In109–O130": 2.29, "In115–O130": 2.25}, "stiff_vibrations_per_cm": [3812, 3833], "bonded_neighbours_Å": {"In109": "O118 2.16, O95 2.17, O122 2.21, O84 2.24, O99 2.27, O130 2.29", "In115": "O95 2.09, O96 2.15, O124 2.17, O130 2.25, O92 2.28, O128 2.31", "O130": "H138 0.96, In115 2.25, In109 2.29"}, "bader_charges_e": {"In109": 1.97, "In115": 1.97, "O130": -1.25}, "gap_eV": {"r²SCAN+rVV10": 1.77, "HSE06-D3(BJ)": 2.74}, "band_edges_from_the_vacuum_eV": {"r²SCAN+rVV10": {"highest_filled": -5.77, "lowest_empty": -4.0}, "HSE06-D3(BJ)": {"highest_filled": -6.43, "lowest_empty": -3.69}}, "dipole_e_Å": 0.02}, {"state": "the arriving gas", "is": "a molecule of C₄H₁₀O", "lengths_Å": {"O143–H153": 0.96}, "stiff_vibrations_per_cm": [1331, 3797], "bonded_neighbours_Å": {"O143": "H153 0.96, C140 1.44", "H153": "O143 0.96"}, "bader_charges_e": {"O143": -1.11, "H153": 0.55}, "homo_lumo_gap_eV": {"r²SCAN+rVV10": 6.24, "HSE06-D3(BJ)": 6.82}}, {"state": "the adsorbed complex", "is": "a minimum off the path, the lowest that was found with the gas whole, which may lie at another site", "energy_eV": -1.36, "lengths_Å": {"O143–H153": 1.01, "O143–In104": 2.28, "H153–O130": 1.56}, "stiff_vibrations_per_cm": [1548, 2792, 3803, 3813], "bonded_neighbours_Å": {"In104": "O99 2.12, O119 2.13, O101 2.19, O80 2.25, O96 2.25, O143 2.28", "O130": "H138 0.96, In115 2.34, In109 2.37", "O143": "H153 1.01, C140 1.45, In104 2.28", "H153": "O143 1.01"}, "bader_charges_e": {"In104": 1.96, "O130": -1.25, "O143": -1.2, "H153": 0.64, "sum over the atoms from the gas": 0.01}, "gap_eV": {"r²SCAN+rVV10": 1.79, "HSE06-D3(BJ)": 2.76}, "dipole_e_Å": 0.22, "other_bonds_since_the_reactants": "In104–O143 formed"}, {"state": "the path's start", "is": "a minimum", "energy_eV": -1.06, "lengths_Å": {"H153–O130": 1.31, "In115–O143": 2.23, "O143–H153": 1.11, "In109–O130": 2.14, "In115–O130": 3.6}}, {"state": "the saddle", "is": "a saddle", "energy_eV": -1.05, "lengths_Å": {"H153–O130": 1.18, "In115–O143": 2.19, "O143–H153": 1.22, "In109–O130": 2.17, "In115–O130": 3.65}, "angles_deg": {"O143–H153–O130": 175, "In109–O130–H153": 113, "In115–O130–H153": 38, "H153–O143–In115": 108, "O130–In115–O143": 39}, "imaginary_wavenumber_per_cm": 56, "stiff_vibrations_per_cm": [1743, 3815, 3834], "bonded_neighbours_Å": {"In109": "O118 2.12, O95 2.16, O130 2.17, O84 2.20, O122 2.21, O99 2.33", "In115": "O95 2.11, O96 2.17, O124 2.18, O143 2.19, O92 2.21, O128 2.34", "O130": "H138 0.96, H153 1.18, In109 2.17", "O143": "H153 1.22, C140 1.44, In115 2.19", "H153": "O130 1.18, O143 1.22"}, "bader_charges_e": {"In109": 1.97, "In115": 1.97, "O130": -1.23, "O143": -1.21, "H153": 0.64}, "gap_eV": {"r²SCAN+rVV10": 1.81, "HSE06-D3(BJ)": 2.78}, "dipole_e_Å": 0.09}, {"state": "the path's end", "is": "a minimum", "energy_eV": -1.05, "lengths_Å": {"H153–O130": 1.12, "In115–O143": 2.17, "O143–H153": 1.3, "In109–O130": 2.19, "In115–O130": 3.66}, "stiff_vibrations_per_cm": [1335, 1753, 3812, 3834], "bonded_neighbours_Å": {"In109": "O118 2.12, O95 2.15, O130 2.19, O84 2.19, O122 2.21, O99 2.32", "In115": "O95 2.11, O143 2.17, O96 2.17, O124 2.18, O92 2.22, O128 2.34", "O130": "H138 0.96, H153 1.12, In109 2.19", "O143": "C140 1.43, In115 2.17", "H153": "O130 1.12"}, "bader_charges_e": {"In109": 1.97, "In115": 1.97, "O130": -1.23, "O143": -1.21, "H153": 0.64}, "gap_eV": {"r²SCAN+rVV10": 1.81, "HSE06-D3(BJ)": 2.78}, "dipole_e_Å": 0.06}, {"state": "the surface after the step", "is": "a minimum", "lengths_Å": {"In115–O143": 2.26}, "stiff_vibrations_per_cm": [3811], "bonded_neighbours_Å": {"In109": "O118 2.16, O95 2.17, O122 2.21, O84 2.23, O143 2.28, O99 2.28", "In115": "O95 2.09, O96 2.15, O124 2.17, O143 2.26, O92 2.28, O128 2.31", "O143": "C140 1.42, In115 2.26, In109 2.28"}, "bader_charges_e": {"In109": 1.96, "In115": 1.97, "O143": -1.21}, "gap_eV": {"r²SCAN+rVV10": 1.78, "HSE06-D3(BJ)": 2.75}, "band_edges_from_the_vacuum_eV": {"r²SCAN+rVV10": {"highest_filled": -5.74, "lowest_empty": -3.97}, "HSE06-D3(BJ)": {"highest_filled": -6.43, "lowest_empty": -3.68}}, "dipole_e_Å": 0.04, "other_bonds_since_the_reactants": "In109–O143 formed"}, {"state": "the leaving gas", "is": "a molecule of H₂O", "lengths_Å": {"H153–O130": 0.96}, "stiff_vibrations_per_cm": [1642, 3810, 3913], "bonded_neighbours_Å": {"O130": "H138 0.96, H153 0.96", "H153": "O130 0.96"}, "bader_charges_e": {"O130": -1.14, "H153": 0.57}, "homo_lumo_gap_eV": {"r²SCAN+rVV10": 7.22, "HSE06-D3(BJ)": 7.97}}]}, "structures": {"about": "Positions in Å of the reacting groups and the atoms that hold them, with the vacuum along +z. The slab is periodic in its plane, so two bonded atoms may be printed a cell apart. The minima and saddles are r²SCAN+rVV10's.", "the path's start": "O84 6.87 0.07 12.16; O92 12.71 0.96 13.29; O95 9.10 0.76 13.66; O96 10.75 -1.71 13.52; O99 7.50 -2.22 13.75; In109 7.18 0.03 14.35; In115 10.98 0.24 14.45; O118 5.27 -0.83 14.78; O122 7.01 2.17 14.89; O124 10.93 2.36 14.92; O128 12.75 -1.00 15.32; O130 7.97 -0.71 16.18; H138 7.34 -0.63 16.90; C139 10.12 -0.39 18.90; C140 10.47 0.57 17.77; C141 11.92 1.02 17.86; C142 9.55 1.79 17.79; O143 10.30 -0.17 16.53; H144 10.28 0.09 19.87; H145 10.74 -1.28 18.84; H146 9.08 -0.70 18.84; H147 12.60 0.16 17.93; H148 12.17 1.62 16.99; H149 12.07 1.62 18.76; H150 9.92 2.54 17.09; H151 8.53 1.52 17.52; H152 9.54 2.24 18.79; H153 9.22 -0.42 16.45", "the saddle": "O84 6.87 0.07 12.15; O92 12.70 0.96 13.30; O95 9.09 0.76 13.66; O96 10.75 -1.71 13.52; O99 7.50 -2.20 13.77; In109 7.16 0.04 14.32; In115 10.96 0.23 14.47; O118 5.27 -0.82 14.76; O122 7.00 2.17 14.89; O124 10.92 2.37 14.92; O128 12.75 -1.01 15.32; O130 7.89 -0.64 16.25; H138 7.35 -0.27 16.94; C139 10.09 -0.47 18.85; C140 10.47 0.50 17.73; C141 11.95 0.87 17.85; C142 9.63 1.78 17.82; O143 10.24 -0.18 16.49; H144 10.29 -0.03 19.83; H145 10.66 -1.40 18.76; H146 9.03 -0.72 18.80; H147 12.58 -0.02 17.92; H148 12.23 1.47 16.98; H149 12.12 1.47 18.74; H150 10.01 2.51 17.10; H151 8.58 1.57 17.60; H152 9.69 2.21 18.82; H153 9.04 -0.41 16.42", "the path's end": "O84 6.87 0.06 12.14; O92 12.70 0.96 13.30; O95 9.09 0.76 13.66; O96 10.75 -1.71 13.52; O99 7.51 -2.20 13.78; In109 7.16 0.04 14.31; In115 10.96 0.23 14.48; O118 5.27 -0.82 14.77; O122 7.00 2.16 14.90; O124 10.92 2.37 14.92; O128 12.75 -1.02 15.32; O130 7.89 -0.66 16.25; H138 7.36 -0.27 16.96; C139 10.11 -0.43 18.85; C140 10.47 0.53 17.72; C141 11.94 0.93 17.83; C142 9.61 1.80 17.80; O143 10.25 -0.17 16.49; H144 10.30 0.03 19.83; H145 10.70 -1.35 18.77; H146 9.05 -0.70 18.81; H147 12.59 0.06 17.90; H148 12.21 1.54 16.96; H149 12.10 1.53 18.73; H150 9.98 2.53 17.08; H151 8.57 1.58 17.57; H152 9.66 2.24 18.79; H153 8.97 -0.43 16.42"}, "notes_on_the_results": {"doubts": ["The old group bridged, but at the path's end O143 has no bond to In109. The new group takes that place only once the old one has gone, as the reaction energy includes.", "In the adsorbed complex, from which the barrier counts, the gas is bonded to In104 and not to the reacting site. It binds there by 1.36 eV in r²SCAN+rVV10, so much of that value may be its release, and not the reaction's own barrier."]}, "run_times": ["search for the step's paths with the learned potential PET-MAD and D3(BJ) (153 atoms): 9,604 s on 16 vCPUs (Intel Xeon).", "first guesses at the step's saddles with the learned potential PET-MAD and D3(BJ) (153 atoms): 467 s on 16 vCPUs (Intel Xeon).", "searches for saddles and their ends with a learned potential, and not DFT, 3 runs (153 atoms): 35 to 569 s each on one shared H100.", "turning groups about their bonds, with no energies: 2 s on 4 vCPUs (AMD EPYC).", "relaxations with a learned potential, and not DFT, 2 runs (150 to 153 atoms): 21 to 34 s each on one shared H100.", "checks of the proposed structures with the learned potential PET-MAD and D3(BJ), 2 runs (153 atoms): 40 to 247 s each on 8 vCPUs (AMD EPYC, Intel Xeon).", "r²SCAN+rVV10 relaxation in our DFT code, with the learned potential PET-MAD choosing the steps, 11 runs (138 to 153 atoms): 63 to 232 s each on 16 vCPUs (AMD EPYC, Intel Xeon).", "r²SCAN+rVV10 single point in our DFT code, with a search for lower electronic states, 14 runs (138 to 153 atoms): 74 to 285 s each on 16 vCPUs (AMD EPYC, AMD EPYC 9755, Intel Xeon, Intel Xeon 6975P-C).", "r²SCAN+rVV10 relaxation of a molecule in our DFT code, with the learned potential PET-MAD choosing the steps, 2 runs (3 to 15 atoms): 25 to 56 s each on 8 vCPUs (AMD EPYC, Intel Xeon).", "r²SCAN+rVV10 single point of a molecule in our DFT code, with a search for lower electronic states, 2 runs (3 to 15 atoms): 22 to 56 s each on 8 vCPUs (AMD EPYC, Intel Xeon).", "r²SCAN+rVV10 search for saddles and their ends in our DFT code, with the learned potential PET-MAD choosing the steps (153 atoms): 1,075 s on 16 vCPUs (AMD EPYC).", "search for the lowest product with the learned potential PET-MAD and D3(BJ) (153 atoms): 490 s on 16 vCPUs (Intel Xeon).", "rev-vdW-DF2 single point of a molecule in our DFT code, with a search for lower electronic states, 2 runs (3 to 15 atoms): 20 to 36 s each on 8 vCPUs (AMD EPYC, Intel Xeon).", "RPBE single point of a molecule in our DFT code, with a search for lower electronic states, 2 runs (3 to 15 atoms): 10 to 15 s each on 8 vCPUs (AMD EPYC, Intel Xeon).", "HSE06-D3(BJ) single point of a molecule in our DFT code, with a search for lower electronic states, 2 runs (3 to 15 atoms): 17 to 36 s each on 8 vCPUs (AMD EPYC, Intel Xeon).", "ωB97M-V single point of a molecule in our DFT code, with a search for lower electronic states, 2 runs (3 to 15 atoms): 66 to 98 s each on 8 vCPUs (AMD EPYC, Intel Xeon).", "rev-vdW-DF2 single point in our DFT code, with a search for lower electronic states (138 atoms): 68 s on 16 vCPUs (AMD EPYC).", "RPBE single point in our DFT code, with a search for lower electronic states (138 atoms): 53 s on 16 vCPUs (AMD EPYC).", "HSE06-D3(BJ) single point in our DFT code, with a search for lower electronic states (138 atoms): 20 s on one H200.", "ωB97M-V single point in our DFT code, with a search for lower electronic states (138 atoms): 40 s on one H200.", "rev-vdW-DF2 single points on 4 structures in our DFT code, with a search for lower electronic states (153 atoms): 547 s on 16 vCPUs (Intel Xeon).", "RPBE single points on 4 structures in our DFT code, with a search for lower electronic states (153 atoms): 430 s on 16 vCPUs (Intel Xeon).", "HSE06-D3(BJ) single points on 4 structures in our DFT code, with a search for lower electronic states (153 atoms): 82 s on one H100.", "ωB97M-V single points on 4 structures in our DFT code, with a search for lower electronic states (153 atoms): 166 s on one H100.", "r²SCAN+rVV10 force constants by finite differences in our DFT code, 5 runs (138 to 153 atoms): 849 to 2,258 s each on 16 vCPUs (AMD EPYC, Intel Xeon).", "r²SCAN+rVV10 force constants by finite differences in our DFT code, 2 runs (3 to 15 atoms): 66 to 79 s each on 8 vCPUs (AMD EPYC, Intel Xeon)."]}